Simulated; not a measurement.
{"formula": "K2Pr4O2Cl9", "space_group": "P2_1/m", "property": "refractive index and optical absorption", "method": {"name": "r²SCAN+rVV10 by independent particles, moved to HSE06's gap, without excitons, local fields, phonons or spin–orbit coupling", "program": "our DFT code", "known_error": "We have no test on magnets or with 4f electrons held in the core, and in our tests on 54 other crystals with direct gaps over 1.2 eV, it missed the refractive index measured below the gap by 3% on average."}, "notes": ["In a magnet one shift for all transitions is crude, and those within an ion's own shell, which colour many such crystals, are missing. The 4f electrons of Pr are held in the core, so every transition from or to them is missing, and the real crystal can absorb light below these onsets.", "The onsets share the error of HSE06's gap. We have no test on such magnets, and in our tests on 44 magnetic insulators of 3d metals HSE06 missed the measured gap by 0.7 eV on average.", "Coordinates of k are in the reciprocal axes of the conventional cell.", "The remaining notes are on the crystal's structure and ground state.", "Pr is calculated as trivalent, with its 4f electrons held in the core, so their moment and levels are left out. Its PAW file is pslibrary's, regenerated with an added f projector that was set by agreement with VASP.", "Pr's filled 4f level can really lie above the anions' bands, and narrow the gap greatly.", "r²SCAN+rVV10 can choose the wrong magnetic order, or give one to a crystal that really has none."], "caution": "The crystal's structure or ground state is in some doubt; see the notes after the results.", "values": {"refractive_index_at_long_wavelengths": 2.0, "electronic_permittivity": 3.99, "refractive_index_at_589_nm": 2.08, "refractive_index_at_589_nm_by_polarisation": {"along b": 1.8, "perpendicular to the bc plane": 1.83, "along c": 2.54}, "birefringence_at_long_wavelengths": 0.186, "birefringence_at_589_nm": 0.734, "abbe_number": null, "onset_of_direct_absorption_at_1_per_μm_eV": 1.15, "onset_above_band_gap_eV": 0.12, "onset_of_direct_absorption_at_10_per_μm_eV": 2.3, "direct_absorption_at_589_nm_per_μm": 5.2, "efficiency_of_an_ideal_solar_cell_0.5_μm_thick_by_direct_absorption_percent": 27.5}, "structure": {"cell": {"a": 8.339, "b": 11.362, "c": 9.433, "beta": 104.71}, "sites": [["K", "4f", 0.2424, 0.0547, 0.4454], ["Pr", "2e", 0.6145, 0.25, 0.2167], ["Pr", "2e", 0.6205, 0.25, 0.8385], ["Pr", "4f", 0.2799, 0.0435, 0.9529], ["O", "4f", 0.4526, 0.6218, 0.9889], ["Cl", "2e", 0.2464, 0.25, 0.1374], ["Cl", "2e", 0.2484, 0.25, 0.7502], ["Cl", "2e", 0.6014, 0.25, 0.5233], ["Cl", "4f", 0.1015, 0.5912, 0.13], ["Cl", "4f", 0.1196, 0.5845, 0.6895], ["Cl", "4f", 0.4907, 0.501, 0.2775]], "relaxed_in": "r²SCAN+rVV10", "starting_structure": "a measured one from the Crystallography Open Database"}, "ground_state": {"method": "r²SCAN+rVV10", "program": "our DFT code", "energy_above_hull_meV_per_atom": 46, "magnetic_order_without_4f_moments": "ferromagnetic", "kind_of_order_is_decided_in_this_method": false}, "notes_on_the_results": {"notes": ["Every transition is moved up by 0.36 eV, which makes the least direct gap 1.14 eV, as in HSE06. The band gap in HSE06 is 1.03 eV, and without phonons nothing is absorbed between the two.", "The transition across r²SCAN+rVV10's least direct gap, at a point near k = (0, 0.3, 0), is weak: its Kane energy 2|p|²/m is 0.12 eV, as a mean over polarisations. No transition at that point up to 3.0 eV higher has a mean Kane energy of 1 eV.", "Some polarisation reaches 1 per μm at 1.14 eV, and at 1.25 eV all of them do, a spread of 0.11 eV. The first polarisation lies at 5° from c and the last nearly perpendicular to the bc plane, 89° apart.", "Up to 8 eV, the mean ε₂, smoothed by 0.1 eV, has peaks of 0.99 at 1.4 eV and 2.0 at 2.4 eV.", "Light of 589 nm lies above the direct gap, so the index there is the real part of a complex one, which we haven't tested and which can change fast with the wavelength. The mean index doesn't rise from 656 nm to 486, where it is 1.92 and 1.52, so it has no Abbe number.", "Sunlight (AM1.5G) offers 46.6 mA/cm² above the band gap of 1.03 eV, of which a film 500 nm thick on a mirror, with no reflection at its front, absorbs 40.6 by direct transitions. With only the radiative loss of a perfect absorber with that gap, a film's efficiency would be 27.5%.", "The remaining notes are on the crystal's structure and ground state.", "The magnetic order is undecided, since a rougher run with opposed spins, which are slight within the atomic spheres, ended near or below parallel spins and wasn't followed up.", "Where a spin is spread over several atoms, as here, the gap in r²SCAN+rVV10 was typically about half of HSE06's in our tests."]}, "run_times": {"this_property": ["Our DFT code, HSE06 single point with band energies (34 atoms, 8 k-points, bands at 8 k-points, spin-polarised): 15 min on 32 vCPUs (AMD EPYC).", "Our DFT code, r²SCAN+rVV10 single point with independent-particle optics, 2 runs (34 atoms, 48 k-points, spin-polarised): 1.9 min (1 k-point for the optics, 91 empty bands) and 56 min (196 empty bands, k·p interpolation between the k-points) on 16 vCPUs (AMD EPYC).", "Together these used 23 vCPU-hours."]}}